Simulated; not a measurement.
{"formula": "Sc7In3N2", "space_group": "Cmmm", "property": "orbital make-up of the electronic states", "method": {"name": "r²SCAN, with Löwdin's projections of the states", "program": "our DFT code", "known_error": "In our tests on 61 crystals, our DFT code and VASP agreed within 0.05 eV on a centre and 1 point on a share nine times in ten, but another choice of orbitals often changes a share by 10 to 60% of itself, and typically moves a centre by 0.1 eV, or by 0.3 for an early metal's d and 0.7 for a metal's p."}, "notes": ["Our DFT code projects the states on free atoms' orbitals, made orthogonal by Löwdin's method, and our own script averages over energy, so counts and shares are approximate.", "A shell's centre is the mean energy of the middle 80% of its filled states, over all its element's atoms, and its marks are the means around their 10% and 90% points. Its count includes its share of the bonds, so a formally empty shell has one too.", "What a shell has below the lowest energy that is counted, as in the 2s bands of N, O and F, is left out, so its count can be short.", "Energies are from the Fermi level, and states are counted down to −12 eV, or −17 for In 5s. A shell may have gaps between its marks, so its centre is a mean and needn't be a level. Weight in a distant band can pull a mark far out, and the centre too.", "Densities of states are of both spins, and are converged to about 5%, except beside narrow peaks and in dips. Those at the Fermi level are averaged over about 0.1 eV, so beside a steep edge they take in its tail.", "The rest of the states lies in shells that aren't named, such as most elements' outer s, or in no orbital, as between the atoms. Most metals' empty p shells aren't projected on, so their neighbours' counts and shares take in part of that weight.", "The d shell of Sc is wide enough to take in part of the neighbours' states, so its weight in the filled states and at the Fermi level can be too high.", "These states are calculated without spin–orbit coupling, which would split In 5p."], "structure": {"cell": {"a": 4.481, "b": 22.636, "c": 4.399}, "sites": [["Sc", "2a", 0, 0, 0], ["Sc", "4i", 0, 0.1975, 0], ["Sc", "4i", 0, 0.3988, 0], ["Sc", "4j", 0, 0.0967, 0.5], ["In", "2c", 0.5, 0, 0.5], ["In", "4j", 0, 0.3047, 0.5], ["N", "4i", 0, 0.0983, 0]], "relaxed_in": "r²SCAN", "starting_structure": "a calculated one from the Alexandria database"}, "values": {"filled_shells": {"Sc 3d": {"electrons_per_atom": 1.7, "centre_eV": -2.12, "lower_mark_eV": -5.2, "upper_mark_eV": -0.3}, "In 5s": {"electrons_per_atom": 1.2, "centre_eV": -6.11, "lower_mark_eV": -7.3, "upper_mark_eV": -3.8}, "In 5p": {"electrons_per_atom": 2.7, "centre_eV": -2.13, "lower_mark_eV": -4.7, "upper_mark_eV": -0.9}, "N 2p": {"electrons_per_atom": 4.2, "centre_eV": -4.45, "lower_mark_eV": -5.4, "upper_mark_eV": -3.4}}, "states_at_the_fermi_level_per_eV_per_atom": 0.47, "mean_states_per_eV_per_atom_in_ranges_from_the_fermi_level": {"−1.5 to 0 eV": 0.45, "−0.3 to 0 eV": 0.41, "0 to 0.3 eV": 0.51, "0 to 1.5 eV": 0.88}, "shares_at_the_fermi_level_percent": {"Sc 3d": 87, "In 5p": 7, "N 2p": 1, "In 5s": 1, "the rest": 4}, "states_at_the_fermi_level_per_eV_per_atom_of_its_element": {"Sc 3d": 0.71, "In 5s": 0.013, "In 5p": 0.13, "N 2p": 0.021}}, "ground_state": {"method": "r²SCAN", "program": "our DFT code", "energy_above_hull_meV_per_atom": 34, "magnetic_order": "none"}, "notes_on_the_results": {"notes": ["Within 1.5 eV of the Fermi level the density of states, per eV and atom and averaged over about 0.1 eV, is highest (1.62) at +1.20 eV. Within 1.5 eV of the Fermi level it is lowest (0.17) at −0.75 eV."]}, "run_times": {"this_property": ["Our DFT code, r²SCAN single point with density of states (12 atoms, 8×8×8 k-mesh, 15×15×15 k-mesh for the density of states): 52 s on 16 vCPUs (AMD EPYC)."]}}